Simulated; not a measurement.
{"formula": "La2Pt4Ga3Bi", "space_group": "P-4m2", "property": "relaxed structure and formation energy", "method": {"name": "r²SCAN", "program": "dft", "known_error": "On alloys and other crystals with few anions or none in our tests, it missed measured formation enthalpies by 0.05 eV per atom and volumes by 1.5% on average. Its competing phases and elements may have used any of our builds. Put on one zero, their energies agreed within 0.13 meV per atom in nine of ten, but about one magnetic run in fifty ended in another state."}, "notes": ["The values with spin–orbit coupling rest on a further run, with no atom moved. All the others leave it out. In our tests on four compounds of Pb, formation energies lay 0.12 eV per atom below measured enthalpies on average without the coupling, and 0.03 below with it.", "The hull is built from a list of measured and predicted phases of these elements, in the same method. Most of those were relaxed by a learned potential and then loosely by DFT, which in a few left the potential's cell as it was.", "In our tests the cohesive energies of 22 transition metals missed by 0.4 eV per atom on average, and a compound carries its elements' errors in proportion.", "Without spin–orbit coupling, which lowers free atoms of Tl, Pb, Bi and Po, the cohesive energy is too high.", "The states at the Fermi level are averaged over about 0.1 eV.", "A label such as Pt1 counts that element's sites, in the structure's order.", "Our list of phases has no other structure of this formula, so none was compared."], "structure": {"cell": {"a": 4.444, "c": 10.56}, "sites": [["La", "2g", 0, 0.5, 0.2373], ["Pt", "1a", 0, 0, 0], ["Pt", "1b", 0.5, 0.5, 0], ["Pt", "2g", 0, 0.5, 0.6509], ["Ga", "1c", 0.5, 0.5, 0.5], ["Ga", "2g", 0, 0.5, 0.8838], ["Bi", "1d", 0, 0, 0.5]], "relaxed_in": "r²SCAN", "before_relaxation": {"source": "a calculated one from the Alexandria database", "space_group": "P-4m2", "cell": {"a": 4.343, "c": 11.222}, "sites": [["La", "2g", 0, 0.5, 0.2383], ["Pt", "1a", 0, 0, 0], ["Pt", "1b", 0.5, 0.5, 0], ["Pt", "2g", 0, 0.5, 0.66], ["Ga", "1c", 0.5, 0.5, 0.5], ["Ga", "2g", 0, 0.5, 0.88], ["Bi", "1d", 0, 0, 0.5]]}}, "values": {"formation_energy_eV_per_atom": -0.96, "energy_above_hull_meV_per_atom": 69, "cohesive_energy_eV_per_atom": 5.1, "band_gap_eV": 0.0, "states_at_fermi_level_per_eV_per_atom": 0.5, "unenhanced_sommerfeld_coefficient_mJ_per_K2_per_mol_of_atoms": 1.19, "density_g_per_cm3": 11.75, "volume_Å3_per_atom": 20.86, "magnetic_order": "none", "formation_energy_with_spin_orbit_eV_per_atom": -0.923, "band_gap_with_spin_orbit_eV": 0.0, "states_at_fermi_level_with_spin_orbit_per_eV_per_atom": 0.49, "dimensions_of_bonding": 3, "is_polar": false, "nearest_neighbours_Å": {"Pt–Ga": 2.46, "Pt–Bi": 2.73, "La–Pt": 3.35}, "neighbours": {"La": "8 Pt (4 at 3.35 and 4 at 3.36 Å), 6 Ga (4 at 3.39 and 2 at 3.55 Å) and 2 Bi at 3.55 Å", "Pt1 and Pt2": "4 Ga at 2.54 Å, 4 Pt at 3.14 Å and 4 La at 3.35 Å", "Pt3": "3 Ga (1 at 2.46 and 2 at 2.73 Å), 2 Bi at 2.73 Å and 4 La at 3.36 Å", "Ga1": "4 Pt at 2.73 Å, 4 Bi at 3.14 Å and 4 La at 3.55 Å [distorted cuboctahedron]", "Ga2": "5 Pt (1 at 2.46 and 4 at 2.54 Å) and 4 La at 3.39 Å", "Bi": "4 Pt at 2.73 Å, 4 Ga at 3.14 Å and 4 La at 3.55 Å [distorted cuboctahedron]"}, "shortest_distances_of_other_pairs_Å": {"Ga–Ga": 3.99}, "lowest_mixture_of_other_formulas": [{"formula": "LaPt2Ga2", "space_group": "P4/nmm", "share_of_atoms": 0.5, "formation_energy_eV_per_atom": -1.074, "structure_is_by_analogy": true}, {"formula": "LaPtBi", "space_group": "F-43m", "share_of_atoms": 0.3, "formation_energy_eV_per_atom": -1.169, "structure_is_from": "the Materials Project"}, {"formula": "PtGa", "space_group": "P6_3/mmc", "share_of_atoms": 0.2, "formation_energy_eV_per_atom": -0.708, "structure_is_from": "Alexandria"}], "energy_above_that_mixture_meV_per_atom": 69}, "notes_on_the_results": {"notes": ["DFT reaches this structure both by itself and after a learned potential has taken the relaxation's first steps. No distortion of lower symmetry was looked for, except any that an order of spins or orbitals brings, so the crystal may be unstable against one.", "The formation energy is relative to double hcp La, fcc Pt, α-Ga and rhombohedral Bi.", "No lower state came from starting with parallel or opposed spins."]}, "run_times": {"relaxation_and_ground_state": ["The learned potential PET-MAD, first guess at the structure, which DFT may not use (10 atoms): 14 s on 4 vCPUs (Intel Xeon).", "r²SCAN single point, 9 runs: from 10 s (10 atoms, 144 k-points, light settings) to 40 s (20 atoms, 72 k-points, spin-polarised, light settings) on 4 vCPUs (AMD EPYC), summing to 3.1 min.", "r²SCAN single point, 2 runs (20 atoms, 72 k-points, spin-polarised, light settings): 20 to 23 s each on 16 vCPUs (AMD EPYC).", "r²SCAN relaxation, 2 runs (10 atoms): 24 s (196 k-points, 12 steps) and 45 s (432 k-points, 14 steps) on 16 vCPUs (AMD EPYC).", "r²SCAN relaxation, 2 runs (10 atoms, 72 k-points, spin-polarised, 4 steps): 28 to 29 s each on 4 vCPUs (AMD EPYC).", "r²SCAN single point with band energies (10 atoms, 256 k-points, bands at 121 k-points): 20 s on 16 vCPUs (AMD EPYC).", "r²SCAN single point with density of states (10 atoms, 147 k-points, 1,176-point k-mesh for the density of states): 13 s on 16 vCPUs (AMD EPYC).", "r²SCAN+SOC single point with density of states (10 atoms, 147 k-points, 1,176-point k-mesh for the density of states): 53 s on 16 vCPUs (AMD EPYC).", "Together these used 70 vCPU-minutes."]}}